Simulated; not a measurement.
{"formula": "AlN", "crystal": "AlN", "space_group": "P6_3mc", "property": "how much a point defect lowers the lattice thermal conductivity", "of": {"defect": "Se on N's site", "site": "2b (0.3333, 0.6667, 0.3833)", "charge": 1, "unpaired_electrons": 0, "guest's_distance_from_that_site_in_r²SCAN_Å": 0.1, "masses_amu": {"Se": 79.0, "N": 14.0}, "1e20_per_cm3_as_percent_of_the_atoms": 0.1}, "series": ["Defects on N's site in AlN, at a charge of +1, as scatterers of heat", "Se on N's site in AlN, at each charge, as a scatterer of heat", "Se on N's site in different crystals, at a charge of +1, as a scatterer of heat"], "method": {"programs": "VASP 6.6.1 for the forces, phono3py 4.13 for three-phonon scattering and the Boltzmann equation, FourPhonon 1.3 for four-phonon scattering, and our own scripts for the sum over the three lowest branches, isotope scattering (by Tamura's formula), relaxations, force constants and T-matrix", "steps": ["The defect's spin and starting structure were taken from a separate search of ours in VASP, among several structures.", "It was relaxed in r²SCAN in supercells of 72 and 192 sites, and from r²SCAN's structure in HSE06 and in PBEsol in 72, each at that method's own lattice constants, in a uniform background charge. Since one k-point can distort a defect in the small supercell, r²SCAN relaxed it there with 3 symmetric ones, and the force that one alone then leaves was taken out of the other two methods' relaxations. Its distances and stretching constants are given for the large supercell in r²SCAN, and for the small one in the other two.", "In each of those, force constants were calculated for the guest and its first neighbours, and for any far-moved or spin-bearing atoms and their neighbours, by moves of ±0.02 Å, with symmetry used for equivalent atoms. In r²SCAN's small supercell that was done for the nearest 18 atoms, out to about the second neighbours, and every method takes the outer ones' part from there. HSE06 and PBEsol take the change from the small supercell to the large one from r²SCAN. Further out, to about 9 Å, the change in the force constants comes from the defect's strain and the pure crystal's third-order constants.", "Each phonon's rate of scattering is the T-matrix's, which holds to all orders for one defect in an endless crystal (after Mingo and others, 2010). It's averaged over the defect's orientations, multiplied by the concentration, and added to the phonon's other rates. A rate that is given for a frequency is a weighted mean over the phonons within about 12% of it, each scaled to it as the fourth power (or within about 20% and as the square, for the pure crystal's). So near a sharp resonance it can be far from the rate at that very frequency. Mass and bonds interfere, so their separate parts don't add up to the whole. A resonance here is a frequency at which one scattering channel's phase shift rises through an odd multiple of π/2, where that channel scatters as strongly as it can. It may be sharp or very broad, and is counted only if the shift goes on by at least 0.1π before it falls back. The shifts are found with the crystal's spectrum smoothed over about 0.2% of its highest frequency, so a resonance that needs a sharper feature of that spectrum, such as a flat band's edge, isn't counted. In 200 tests on coarser grids of frequencies and wavevectors, 96% gave the same result within 3%. In the others the lowest resonance moved by up to 60%, or was found on only one grid.", "The pure crystal was relaxed in each method, at 0 K and with no thermal expansion. HSE06's was relaxed in r²SCAN with the hybrid's change in the forces and stress added, as found in a supercell of 72 atoms.", "Its harmonic force constants come from moving each atom by ±0.02 Å, in r²SCAN in a supercell of 192 atoms. HSE06's and PBEsol's are those, plus the method's own difference from r²SCAN in 72 atoms. Each supercell has one k-point, away from Γ, and a cutoff of 420 eV. The dipoles' long-range part has VASP's Born charges in PBEsol, and the electronic permittivity in r²SCAN from our DFT code. It's multiplied by 1.01 in HSE06 and 0.92 in PBEsol, as fitted to their distant force constants.", "Its third- and fourth-order constants were fitted to the forces in small, randomly shaken supercells, in r²SCAN and in PBEsol. HSE06 has no fit of its own. It takes r²SCAN's, with the third order multiplied by 0.99, the ratio of the two methods' cubic forces in one shaken supercell.", "The conductivity is the lattice's alone, with three-phonon, four-phonon and natural isotope scattering, and is a mean over directions unless one is named. Relaxation times were summed over a mesh of 10,625 wavevectors, except in the three lowest branches, which our own script summed over 6,000 distinct ones that crowd towards Γ. There the three- and four-phonon rates are interpolated, with the three-phonon ones near Γ calculated on meshes two and four times as fine. For longer waves than were calculated, both are taken to fall as the square of the frequency. What the full solution of the Boltzmann equation adds to the relaxation times' result was taken from a mesh of 2,025 wavevectors, and the tunnelling between branches was added."], "known_error": "This method missed our pass mark against measurements at 300 K. For 11 impurities that give few free carriers, r²SCAN's added thermal resistivity is typically off by a factor of 1.6, either way, where the mark was 1.5. The worst three are off by 2.5 to 3, and the conductivity itself typically by 22%. Of 21 pairs of their samples that differ clearly, 15 are in the right order. A twelfth impurity gave no result. It's much worse for dopants that give free carriers. For five in Si, 3C-SiC and GaN, the measured added resistivity is typically four times r²SCAN's, and can be far more, probably because the carriers' own scattering is left out. So these values aren't those of a crystal with that many free carriers. The change in the force constants is cut off beyond the nearest atoms, in every method alike. Against r²SCAN's own forces for a frozen sound wave, on ten dopants, that put the bonds' part of the scattering off by about 10% in the middle of the acoustic band, and by a typical factor of 1.5 (2.7 at worst) at the lowest frequencies tested, either way. Against published calculations of 12 defects, r²SCAN's added resistivity is within 40% for nine. For three shallow dopants it's about two to four times smaller than theirs, which we haven't explained."}, "results": {"r²SCAN": {"mean_conductivity_at_300_K_without_free_carriers_W_per_m_K": {"pure": 339, "1e17 per cm³": 337, "1e18 per cm³": 325, "1e19 per cm³": 260, "1e20 per cm³": 127, "1e21 per cm³": 40.1}, "defects_per_cm3_that_lower_it_by": {"a tenth": 2.8e+18, "half": 4.9e+19}, "with_1e20_defects_per_cm3": {"fall_at_300_K_percent": 63, "added_thermal_resistivity_at_300_K_m_K_per_kW": 4.9, "conductivity_at_300_K_with_part_of_the_scattering_W_per_m_K": {"the change of mass alone": 155, "the change of the bonds alone": 201}, "other_conductivities_W_per_m_K": {"across c, at 300 K": {"pure": 347, "with_defects": 127}, "along c, at 300 K": {"pure": 324, "with_defects": 127}, "at 200 K": {"pure": 724, "with_defects": 174}, "at 400 K": {"pure": 219, "with_defects": 102}, "at 600 K": {"pure": 129, "with_defects": 74.5}, "with boundaries that limit free paths to 20 nm, at 300 K": {"pure": 36.8, "with_defects": 27.2}, "with boundaries that limit free paths to 100 nm, at 300 K": {"pure": 103, "with_defects": 53.1}, "with boundaries that limit free paths to 1000 nm, at 300 K": {"pure": 227, "with_defects": 82.1}}, "below_which_half_of_the_heat_is_carried_by_relaxation_times_at_300_K": {"frequency_THz": {"pure": 5.4}, "free_path_nm": {"pure": 280}}, "mean_scattering_rates_of_phonons_at_300_K_per_ns": {"2 THz": {"by_the_defects": 1.4, "by_their_mass_alone": 0.79, "by_their_bonds_alone": 0.17, "in_the_pure_crystal": 3.2}, "3 THz": {"by_the_defects": 20, "by_their_mass_alone": 5.5, "by_their_bonds_alone": 1.2, "in_the_pure_crystal": 7.0}, "4 THz": {"by_the_defects": 300, "by_their_mass_alone": 29, "by_their_bonds_alone": 6.4, "in_the_pure_crystal": 13}, "6 THz": {"by_the_defects": 100, "by_their_mass_alone": 200, "by_their_bonds_alone": 84, "in_the_pure_crystal": 32}, "8 THz": {"by_the_defects": 110, "by_their_mass_alone": 60, "by_their_bonds_alone": 110, "in_the_pure_crystal": 63}, "12 THz": {"by_the_defects": 140, "by_their_mass_alone": 88, "by_their_bonds_alone": 85, "in_the_pure_crystal": 150}}}, "lowest_resonance": {"frequency_THz": 3.9}, "the_guest's_neighbours": [{"to": "3 Al", "distance_Å": 2.27, "stretching_constant_eV_per_Å2": 10.8}, {"to": "1 Al", "distance_Å": 2.34, "stretching_constant_eV_per_Å2": 7.4}], "N's_neighbours_in_the_pure_crystal": [{"to": "3 Al", "distance_Å": 1.89, "stretching_constant_eV_per_Å2": 9.0}, {"to": "1 Al", "distance_Å": 1.9, "stretching_constant_eV_per_Å2": 8.2}], "principal_stiffnesses_against_moving_that_atom_alone_eV_per_Å2": {"Se": [18.7, 20.0, 20.0], "N in the pure crystal": [21.3, 22.4, 22.4]}}, "HSE06": {"mean_conductivity_at_300_K_without_free_carriers_W_per_m_K": {"pure": 334, "1e17 per cm³": 333, "1e18 per cm³": 320, "1e19 per cm³": 256, "1e20 per cm³": 126, "1e21 per cm³": 39.7}, "defects_per_cm3_that_lower_it_by": {"a tenth": 2.8e+18, "half": 4.9e+19}, "with_1e20_defects_per_cm3": {"fall_at_300_K_percent": 62, "added_thermal_resistivity_at_300_K_m_K_per_kW": 5.0, "conductivity_at_300_K_with_part_of_the_scattering_W_per_m_K": {"the change of mass alone": 154, "the change of the bonds alone": 197}, "other_conductivities_W_per_m_K": {"across c, at 300 K": {"pure": 342, "with_defects": 125}, "along c, at 300 K": {"pure": 320, "with_defects": 126}, "at 200 K": {"pure": 712, "with_defects": 172}, "at 400 K": {"pure": 216, "with_defects": 101}, "at 600 K": {"pure": 127, "with_defects": 73.8}, "with boundaries that limit free paths to 20 nm, at 300 K": {"pure": 36.8, "with_defects": 27.1}, "with boundaries that limit free paths to 100 nm, at 300 K": {"pure": 102, "with_defects": 52.8}, "with boundaries that limit free paths to 1000 nm, at 300 K": {"pure": 224, "with_defects": 81.3}}, "below_which_half_of_the_heat_is_carried_by_relaxation_times_at_300_K": {"frequency_THz": {"pure": 5.3}, "free_path_nm": {"pure": 280}}, "mean_scattering_rates_of_phonons_at_300_K_per_ns": {"2 THz": {"by_the_defects": 1.4, "by_their_mass_alone": 0.82, "by_their_bonds_alone": 0.19, "in_the_pure_crystal": 3.3}, "3 THz": {"by_the_defects": 22, "by_their_mass_alone": 5.6, "by_their_bonds_alone": 1.3, "in_the_pure_crystal": 7.1}, "4 THz": {"by_the_defects": 330, "by_their_mass_alone": 30, "by_their_bonds_alone": 6.8, "in_the_pure_crystal": 14}, "6 THz": {"by_the_defects": 98, "by_their_mass_alone": 200, "by_their_bonds_alone": 94, "in_the_pure_crystal": 32}, "8 THz": {"by_the_defects": 120, "by_their_mass_alone": 60, "by_their_bonds_alone": 110, "in_the_pure_crystal": 65}, "12 THz": {"by_the_defects": 140, "by_their_mass_alone": 89, "by_their_bonds_alone": 85, "in_the_pure_crystal": 150}}}, "lowest_resonance": {"frequency_THz": 3.9}, "the_guest's_neighbours": [{"to": "3 Al", "distance_Å": 2.25, "stretching_constant_eV_per_Å2": 11.7}, {"to": "1 Al", "distance_Å": 2.33, "stretching_constant_eV_per_Å2": 7.7}], "N's_neighbours_in_the_pure_crystal": [{"to": "3 Al", "distance_Å": 1.89, "stretching_constant_eV_per_Å2": 8.8}, {"to": "1 Al", "distance_Å": 1.9, "stretching_constant_eV_per_Å2": 7.9}], "principal_stiffnesses_against_moving_that_atom_alone_eV_per_Å2": {"Se": [18.6, 19.7, 19.7], "N in the pure crystal": [21.2, 22.4, 22.4]}}, "PBEsol": {"mean_conductivity_at_300_K_without_free_carriers_W_per_m_K": {"pure": 308, "1e17 per cm³": 307, "1e18 per cm³": 294, "1e19 per cm³": 235, "1e20 per cm³": 114, "1e21 per cm³": 35.7}, "defects_per_cm3_that_lower_it_by": {"a tenth": 2.7e+18, "half": 4.8e+19}, "with_1e20_defects_per_cm3": {"fall_at_300_K_percent": 63, "added_thermal_resistivity_at_300_K_m_K_per_kW": 5.5, "conductivity_at_300_K_with_part_of_the_scattering_W_per_m_K": {"the change of mass alone": 142, "the change of the bonds alone": 176}, "other_conductivities_W_per_m_K": {"across c, at 300 K": {"pure": 314, "with_defects": 113}, "along c, at 300 K": {"pure": 297, "with_defects": 116}, "at 200 K": {"pure": 644, "with_defects": 153}, "at 400 K": {"pure": 201, "with_defects": 92.7}, "at 600 K": {"pure": 118, "with_defects": 68.0}, "with boundaries that limit free paths to 20 nm, at 300 K": {"pure": 35.5, "with_defects": 26.2}, "with boundaries that limit free paths to 100 nm, at 300 K": {"pure": 97.6, "with_defects": 50.6}, "with boundaries that limit free paths to 1000 nm, at 300 K": {"pure": 211, "with_defects": 77.0}}, "below_which_half_of_the_heat_is_carried_by_relaxation_times_at_300_K": {"frequency_THz": {"pure": 5.2}, "free_path_nm": {"pure": 260}}, "mean_scattering_rates_of_phonons_at_300_K_per_ns": {"2 THz": {"by_the_defects": 1.9, "by_their_mass_alone": 0.96, "by_their_bonds_alone": 0.25, "in_the_pure_crystal": 3.7}, "3 THz": {"by_the_defects": 42, "by_their_mass_alone": 6.9, "by_their_bonds_alone": 1.7, "in_the_pure_crystal": 7.8}, "4 THz": {"by_the_defects": 350, "by_their_mass_alone": 40, "by_their_bonds_alone": 13, "in_the_pure_crystal": 15}, "6 THz": {"by_the_defects": 85, "by_their_mass_alone": 160, "by_their_bonds_alone": 110, "in_the_pure_crystal": 36}, "8 THz": {"by_the_defects": 120, "by_their_mass_alone": 61, "by_their_bonds_alone": 110, "in_the_pure_crystal": 70}, "12 THz": {"by_the_defects": 140, "by_their_mass_alone": 100, "by_their_bonds_alone": 77, "in_the_pure_crystal": 180}}}, "lowest_resonance": {"frequency_THz": 3.6}, "the_guest's_neighbours": [{"to": "3 Al", "distance_Å": 2.26, "stretching_constant_eV_per_Å2": 11.2}, {"to": "1 Al", "distance_Å": 2.34, "stretching_constant_eV_per_Å2": 7.3}], "N's_neighbours_in_the_pure_crystal": [{"to": "3 Al", "distance_Å": 1.89, "stretching_constant_eV_per_Å2": 8.8}, {"to": "1 Al", "distance_Å": 1.9, "stretching_constant_eV_per_Å2": 7.9}], "principal_stiffnesses_against_moving_that_atom_alone_eV_per_Å2": {"Se": [17.2, 18.3, 18.3], "N in the pure crystal": [19.9, 21.1, 21.1]}}}, "agreement": "At 300 K, 1e20 of these defects per cm³ lower the mean conductivity by 63% in r²SCAN, 62% in HSE06 and 63% in PBEsol. So the methods agree closely on the added resistivity, whose largest value is 1.12 times the smallest. Beside that of the N that it replaces, the guest's mean stiffness is 11% lower in r²SCAN, 12% lower in HSE06 and 13% lower in PBEsol. In every method the change of mass alone scatters more than that of the bonds. The lowest resonance is at 3.9 THz in r²SCAN, 3.9 THz in HSE06 and 3.6 THz in PBEsol.", "structure": {"host": {"cell_in_Å": {"r²SCAN": {"a": 3.105, "c": 4.976}, "HSE06": {"a": 3.104, "c": 4.975}, "PBEsol": {"a": 3.113, "c": 4.982}}, "sites_in_r²SCAN": [["Al", "2b", 0.3333, 0.6667, 0.0017], ["N", "2b", 0.3333, 0.6667, 0.3833]], "starting_structure": "a measured one from the Crystallography Open Database"}, "the_guest's_place_in_r²SCAN_as_fractions_of_the_cell": [0.333, 0.667, 0.363], "nearby_atoms_in_r²SCAN_in_Å_from_the_guest_with_x_along_a_and_y_in_the_plane_of_a_and_b": [["Se", 0.0, 0.0, 0.0], ["Al", 1.83, -1.06, 0.82], ["Al", 0.0, 2.12, 0.82], ["Al", -1.83, -1.06, 0.82], ["Al", 0.0, 0.0, -2.34], ["N", 1.6, -0.93, -2.48], ["N", 0.0, 1.85, -2.48], ["N", -1.6, -0.92, -2.48], ["N", -1.58, 2.75, 0.1], ["N", 1.59, -2.74, 0.1], ["N", 3.17, -0.01, 0.1], ["N", 1.58, 2.75, 0.1], ["N", -3.17, -0.01, 0.1], ["N", -1.59, -2.74, 0.1], ["Al", 0.0, 0.0, 3.18], ["N", 1.59, -0.92, 2.65], ["N", 0.0, 1.83, 2.65], ["N", -1.59, -0.92, 2.65]]}, "notes": {"on all the methods": ["These values are for this defect alone, spread at random, with no clusters or precipitates. The higher concentrations may be far more than the crystal can dissolve.", "A charged defect comes with free carriers or with other defects that balance its charge, and their own scattering is left out, as is any heat that carriers conduct. For a shallow dopant, the free carriers can scatter more than the dopant does.", "The charge's pull on the ions is included only within the supercell. In 16 tests in r²SCAN, carrying it on to 11 Å by Coulomb's law typically raised the added resistivity by about 10% (from −4 to +21%), so it's probably a little low here, unless other charges screen that pull. The rates at the lowest frequencies typically rose by half, and at most nearly threefold, while some others fell. In 56 more tests it moved the lowest resonance by over 10% in about a tenth, and at most by a factor of two.", "Spin–orbit coupling is left out.", "In r²SCAN, the added resistivity at 1e20 per cm³ changes by 2% without the finest mesh of wavevectors, by relaxation times, and by 0.85% if the second neighbours' own force constants come from the strain alone.", "The pure crystal's own force constants and scattering rates were calculated once beforehand, in 203 core-hours, which the runs below leave out.", "VASP prints its BRMIX warning once in a charged cell's first, rough run, since that starts from neutral atoms' density. That one is harmless."]}, "run_times": ["r²SCAN relaxation in VASP, 2 runs (72 to 192 atoms): 528 to 1,041 s each on 32 vCPUs (AMD EPYC).", "r²SCAN relaxation in VASP (72 atoms): 69 s on 16 vCPUs (AMD EPYC).", "r²SCAN force constants in VASP (72 atoms): 1,203 s on 16 vCPUs (AMD EPYC).", "the change in the force constants, and the supercell's stability, 4 runs: 2 s each on 4 vCPUs (AMD EPYC).", "r²SCAN force constants in VASP, 2 runs (192 atoms): 1,322 to 2,048 s each on 32 vCPUs (AMD EPYC, Intel Xeon).", "the T-matrix, and the Boltzmann equation in phono3py, 3 runs: 262 to 443 s each on 16 vCPUs (AMD EPYC).", "the scattering's phase shifts, for any resonances, 3 runs: 61 to 77 s each on 16 vCPUs (AMD EPYC, Intel Xeon).", "HSE06 relaxation in VASP (72 atoms): 228 s on 16 vCPUs (Intel Xeon).", "HSE06 force constants in VASP (72 atoms): 1,759 s on 16 vCPUs (AMD EPYC).", "PBEsol relaxation in VASP (72 atoms): 80 s on 16 vCPUs (AMD EPYC).", "PBEsol force constants in VASP (72 atoms): 305 s on 16 vCPUs (AMD EPYC)."]}